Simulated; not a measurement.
{"material": "amorphous Zr₆₁Ti₂₁Y₁₈ oxide", "family": "amorphous high-κ oxides", "design": {"base": "Zr", "second": "Ti", "second_percent": 21, "third": "Y", "third_percent": 18, "fourth": null, "fourth_percent": 0, "nitrogen": 0}, "nominal_atomic_percent": {"O": 65.64, "Ti": 7.22, "Y": 6.19, "Zr": 20.96}, "method": "One cell of this glass, which learned potentials quenched from the melt and DFT then relaxed. One cell's values scatter about the glass's. Springs kept the hot anions from pairing. So fast a quench leaves more disorder than a real glass has, and the composition may really crystallise or unmix. VASP then calculated the cells in r²SCAN+rVV10 at one k-point, without spin. A cell counts as relaxed if no force is over 0.15 eV/Å. A learned potential proposes how the ions follow a strain or a field, and directions in which it slides are pinned. That can leave one cell's modulus a fifth too high. The moduli are Voigt's averages, an upper bound. Neighbours are counted within 1.32 times the cation's usual distance to its three nearest anions, and their means are over the cations. The mean bond length averages each kind of bond's median. The formation energy is from the elements' crystals and molecules, whose runs had their own cutoff and k-meshes, with no correction. The electrons' responses are plain r²SCAN's. The spectrum is of independent electrons on a finer mesh, with the empty bands raised by HSE06's shift. Tauc's line is fitted where α is 30,000 to 200,000 per cm, and no gap is given where it ends well below the cells' lowest transitions. The index is at 633 nm, from ε∞ in a finite field, with that spectrum's dispersion.", "check_against_measurements": {"summary": "Against measurements on dense films and bulk glasses of oxides and oxynitrides, this method's mean error, and its root-mean-square error in a change, were: density 1% low and 5% (45 cases); Young's modulus 18% low and 21% (29 cases); index 1% high and 3% (34 cases); dielectric constant κ 3% low and 37% (76 cases); Tauc gap 13% low and 23% (31 cases, and 1 with no value). Over amorphous materials of all sorts, they were 1% high and 2% for 50 bond lengths, and 1% high and 13% for 53 coordination numbers. No formation energy or thermal conductivity was compared.", "properties": {"density": {"bar": "met", "least_change_taken_as_resolved": "12%"}, "Young's modulus": {"bar": "missed, with an error in a change of 21% (23% among films), against a bar of 11% and 64% for predicting no change", "least_change_taken_as_resolved": "26%"}, "refractive index": {"bar": "missed, with an error in a change of 4.1% among films, against a bar of 3.5% and 19% for predicting no change", "least_change_taken_as_resolved": "7%"}, "dielectric constant κ": {"bar": "missed, with an error in a change of 37% (45% among films), against a bar of 15% and 90% for predicting no change", "least_change_taken_as_resolved": "57%"}, "Tauc gap": {"bar": "missed, with an error in a change of 23%, against a bar of 9% and 39% for predicting no change", "least_change_taken_as_resolved": "26%"}, "mean bond length": {"bar": "missed, with an error in a change of 2.7% among films, against a bar of 2% and 22% for predicting no change", "least_change_taken_as_resolved": "4%"}, "mean coordination number": {"bar": "missed, with an error in a change of 13% (15% among films), against a bar of 10% and 69% for predicting no change", "least_change_taken_as_resolved": "17%"}}}, "known_limit": "In the comparison with measurements, five of nine films with much La or Zr had a calculated κ of 1.6 to 1.8 times the measured one, though two of LaLuO₃ had a third too little. So a rise in κ that comes from adding either may not be real.", "atoms_in_the_cell": {"O": 65, "Ti": 7, "Y": 6, "Zr": 21}, "density_g_per_cm3": 5.097, "youngs_modulus_gpa": 135.772, "mean_coordination": 6.294, "mean_bond_length_angstrom": 2.127, "formation_energy_ev_per_atom": -3.631, "static_dielectric_constant": 22.133, "refractive_index": 2.174, "tauc_gap_ev": 4.609, "bulk_modulus_gpa": 120.543, "shear_modulus_gpa": 51.731, "electronic_dielectric_constant": 4.551, "hse06_gap_between_levels_at_gamma_ev": 4.398, "failures": [], "structure_from_the_learned_potential": {"cubic_cell_side_angstrom": 10.755, "positions_angstrom": {"O": [[2.429, 7.688, 8.459], [4.538, 8.867, 10.058], [6.155, 1.484, 5.927], [10.096, 0.049, 1.253], [6.716, 7.517, 4.202], [6.573, 4.961, 2.236], [3.23, 4.155, 5.627], [9.052, 0.532, 6.582], [7.701, 1.874, 3.051], [7.642, 10.311, 4.202], [5.026, 2.35, 9.311], [3.646, 10.717, 8.134], [10.038, 1.346, 4.067], [8.577, 8.784, 9.982], [9.239, 3.056, 6.165], [7.516, 10.175, 1.053], [4.925, 8.587, 6.543], [8.714, 5.787, 0.636], [8.394, 5.571, 8.753], [9.085, 6.428, 3.962], [0.784, 2.227, 1.37], [0.904, 3.734, 6.747], [8.826, 2.882, 0.445], [6.11, 4.022, 7.572], [8.548, 8.435, 6.627], [2.934, 6.61, 5.481], [4.329, 5.768, 7.769], [6.548, 7.652, 8.914], [5.953, 1.677, 1.124], [0.429, 4.844, 0.741], [0.356, 3.278, 9.318], [8.915, 8.242, 2.386], [8.59, 3.065, 8.563], [0.994, 6.285, 3.413], [3.183, 0.843, 1.59], [1.05, 1.198, 6.584], [3.375, 8.881, 4.234], [1.677, 9.469, 6.069], [7.143, 0.026, 8.949], [0.302, 6.093, 9.022], [9.537, 4.201, 2.98], [1.52, 10.115, 2.823], [5.465, 5.489, 5.098], [4.814, 6.09, 10.19], [10.319, 0.461, 8.825], [1.328, 3.422, 4.134], [7.222, 3.683, 5.147], [4.729, 3.308, 3.61], [3.721, 2.138, 6.778], [1.527, 9.468, 10.332], [6.413, 7.63, 0.857], [2.593, 0.961, 4.599], [6.313, 4.177, 10.368], [8.613, 5.607, 6.265], [0.406, 6.566, 6.22], [10.495, 8.983, 4.508], [10.65, 7.775, 0.684], [4.152, 6.656, 2.867], [4.743, 9.459, 1.935], [2.161, 1.473, 9.895], [4.966, 0.369, 3.865], [2.481, 7.004, 0.437], [3.02, 3.935, 9.085], [10.533, 8.627, 8.283], [3.417, 4.031, 1.292]], "Ti": [[3.455, 10.494, 2.963], [2.072, 2.675, 5.62], [1.249, 7.582, 10.089], [7.911, 4.18, 7.146], [4.811, 4.48, 9.072], [9.306, 9.207, 0.917], [3.537, 1.709, 8.636]], "Y": [[7.142, 2.032, 9.983], [4.299, 0.006, 5.973], [1.479, 10.045, 8.181], [2.912, 4.892, 3.494], [2.137, 5.532, 7.419], [10.409, 4.736, 4.974]], "Zr": [[5.188, 3.395, 5.675], [8.884, 9.945, 8.102], [0.708, 0.074, 4.683], [8.036, 1.562, 5.119], [1.386, 0.279, 0.861], [1.804, 3.457, 0.109], [9.659, 4.455, 10.078], [6.495, 0.256, 2.569], [6.978, 6.181, 10.377], [1.543, 7.873, 4.797], [4.507, 7.711, 8.359], [10.382, 2.178, 7.687], [9.638, 2.368, 2.236], [4.341, 7.599, 1.1], [6.518, 9.304, 10.246], [9.689, 6.918, 7.606], [10.083, 6.331, 2.088], [5.327, 3.48, 1.725], [8.51, 8.517, 4.501], [4.752, 7.423, 4.81], [7.224, 5.458, 4.01]]}}, "structure_relaxed_by_dft": {"cubic_cell_side_angstrom": 10.76, "positions_angstrom": {"O": [[2.422, 7.689, 8.445], [4.526, 8.858, 10.045], [6.124, 1.483, 5.869], [10.099, 0.038, 1.236], [6.73, 7.518, 4.208], [6.575, 4.983, 2.254], [3.224, 4.152, 5.598], [9.016, 0.579, 6.644], [7.742, 1.887, 3.054], [7.669, 10.334, 4.213], [5.03, 2.35, 9.335], [3.666, 10.705, 8.134], [10.049, 1.348, 4.083], [8.554, 8.751, 9.986], [9.258, 3.085, 6.186], [7.513, 10.172, 1.062], [4.89, 8.609, 6.491], [8.71, 5.798, 0.647], [8.382, 5.577, 8.761], [9.105, 6.463, 3.988], [0.808, 2.228, 1.371], [0.92, 3.735, 6.767], [8.851, 2.88, 0.469], [6.112, 4.005, 7.567], [8.563, 8.459, 6.645], [2.951, 6.614, 5.512], [4.354, 5.784, 7.797], [6.52, 7.657, 8.901], [5.983, 1.706, 1.145], [0.413, 4.837, 0.775], [0.351, 3.297, 9.327], [8.921, 8.25, 2.395], [8.593, 3.078, 8.587], [0.994, 6.272, 3.43], [3.226, 0.788, 1.521], [1.026, 1.188, 6.58], [3.327, 8.83, 4.151], [1.732, 9.494, 6.052], [7.148, 0.026, 8.988], [0.278, 6.097, 9.043], [9.489, 4.233, 3.029], [1.515, 10.175, 2.793], [5.478, 5.49, 5.095], [4.825, 6.064, 10.239], [10.336, 0.465, 8.857], [1.29, 3.412, 4.143], [7.234, 3.679, 5.168], [4.755, 3.307, 3.604], [3.707, 2.153, 6.802], [1.538, 9.469, 10.32], [6.418, 7.629, 0.853], [2.609, 0.992, 4.603], [6.338, 4.174, 10.379], [8.606, 5.627, 6.278], [0.404, 6.573, 6.246], [10.513, 9.002, 4.524], [10.647, 7.779, 0.684], [4.148, 6.607, 2.851], [4.743, 9.401, 1.9], [2.158, 1.485, 9.87], [4.963, 0.308, 3.826], [2.461, 6.969, 0.415], [3.028, 3.974, 9.107], [10.54, 8.638, 8.296], [3.393, 4.021, 1.309]], "Ti": [[3.478, 10.433, 2.902], [2.065, 2.671, 5.631], [1.239, 7.594, 10.083], [7.914, 4.187, 7.157], [4.823, 4.482, 9.082], [9.305, 9.205, 0.917], [3.553, 1.686, 8.642]], "Y": [[7.158, 2.032, 10.007], [4.278, 0.016, 5.943], [1.487, 10.049, 8.162], [2.884, 4.861, 3.463], [2.149, 5.536, 7.432], [10.425, 4.755, 5.001]], "Zr": [[5.181, 3.403, 5.661], [8.885, 9.965, 8.133], [0.733, 0.077, 4.661], [8.045, 1.588, 5.132], [1.389, 0.29, 0.839], [1.799, 3.483, 0.092], [9.648, 4.46, 10.096], [6.531, 0.279, 2.58], [6.988, 6.192, 10.37], [1.535, 7.853, 4.826], [4.505, 7.756, 8.311], [10.389, 2.184, 7.712], [9.677, 2.4, 2.262], [4.332, 7.539, 1.07], [6.498, 9.298, 10.269], [9.677, 6.93, 7.63], [10.081, 6.34, 2.099], [5.333, 3.512, 1.711], [8.517, 8.524, 4.522], [4.75, 7.404, 4.766], [7.259, 5.451, 4.024]]}}, "run_times": ["melt and quench on the learned potential PET-MAD-S 1.6 (with VASP's single points, to correct its pressure), 6 runs (96 to 102 atoms): 7,544 to 10,258 s each on 4 vCPUs (AMD EPYC, Intel Xeon).", "r²SCAN+rVV10 relaxation in VASP, 6 runs (96 to 102 atoms): 639 to 1,005 s each on 16 vCPUs (AMD EPYC, Intel Xeon).", "r²SCAN response to a field in VASP, 4 runs (99 to 102 atoms): 1,280 to 2,288 s each on 16 vCPUs (AMD EPYC, Intel Xeon).", "r²SCAN+rVV10 force constants in VASP, 4 runs (99 to 102 atoms): 581 to 834 s each on 16 vCPUs (AMD EPYC, Intel Xeon).", "r²SCAN+rVV10 elastic constants in VASP, 6 runs (96 to 102 atoms): 996 to 1,522 s each on 16 vCPUs (AMD EPYC, Intel Xeon).", "HSE06 levels in VASP, 4 runs (99 to 102 atoms): 275 to 363 s each on 16 vCPUs (AMD EPYC, Intel Xeon).", "r²SCAN optical spectrum in VASP, 4 runs (99 to 102 atoms): 817 to 1,065 s each on 16 vCPUs (AMD EPYC)."]}